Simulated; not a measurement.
{"material": "amorphous Ti₁O₁.₇₁N₀.₁₉ on GaN", "family": "amorphous insulators on GaN and silicon carbide", "design": {"channel": "GaN", "host": "Ti", "guest": null, "share": 0.3, "nitrogen": 0.1}, "what": "one periodic stack of amorphous Ti₁O₁.₇₁N₀.₁₉ and GaN(0001), with two interfaces", "formula": "Ga120Ti38H18N128O73", "method": "Quenched from the melt with the learned potential PET-MAD, and partly relaxed in r²SCAN with the channel's inner planes held. The barriers use this stack's line-up, HSE06 edges for the channel, and dielectric-dependent PBE0 edges for the vibrating glass. The channel is two mirrored halves, whose backs are capped with hydrogen and face each other across a gap.", "check_against_measurements": {"summary": "Barriers for holes were compared with 18 photoemission values from three groups, mostly of simple oxides on GaN. A change of insulator within one group's values was 0.63 eV off, against 1.03 eV for predicting no change, but among the metal oxides alone it was hardly better than predicting no change. Barriers for electrons failed the same check (1.6 eV off, no better than no change), and oxynitrides, the interface's own dipole and the other properties are unchecked.", "properties": {"barrier for holes": {"bar": "missed, with an error in a change of 0.63 eV, where 0.5 was allowed and predicting no change gives 1.03", "least_change_taken_as_resolved": "0.65 eV"}}, "failed": {"barrier for electrons": "an error in a change of 1.63 eV, against a bar of 0.50 and 1.60 for predicting no change"}}, "known_limit": "Against 12 measured cases on GaN and SiC, ten of this method's conduction edges were within about 0.8 eV, as often high as low. MgO's was about 3 eV too low, and that of an oxide of Al and Ti 1.5 eV too high. So a change in the barrier for electrons between insulators was no better than predicting none.", "caveats": ["By our own rule, a cell is partly crystallised if its cations' strongest Bragg peak is over half a perfect crystal's. Glassy ones have 0.15 to 0.4 of it, and some lie between.", "The hybrid's gaps of these glasses can miss those of real films by about 2 eV either way. Silica's is 9.9 eV against a measured 8.9 (Afanas'ev and Stesmans, 2000), and MgO's barriers on GaN are 2.3 eV for holes and 0.1 for electrons, against a measured 1.2 and 2.8 (Supardan and colleagues, 2019)."], "against_photoemission": "This very pair wasn't compared. In the check's TiO₂ on GaN, the insulator's conduction edge over the channel's valence edge is 0.53 eV above one group's measured value, and the barrier for holes is 0.34 eV above one group's measured value. Nitrogen moves the valence edge, and this design may miss by another amount.", "quench_ps": 13.8, "partly_crystallised": false, "strongest_bragg_peak_of_the_cations": 0.231, "barriers_ev": {"electrons": 0.537, "holes": 0.219}, "r2scan_gap_at_one_k_point_ev": 0.325, "largest_force_left_ev_angstrom": 0.488, "structure_from_learned_potential": {"lattice_angstrom": [[9.567, 5.524, 0.0], [-9.567, 5.524, 0.0], [0.0, 0.0, 44.979]], "sites_fractional": [["Ga", 0.9994, 0.497, 0.6244], ["Ga", 0.1677, 0.8285, 0.6188], ["Ga", 0.0028, 0.0023, 0.6239], ["Ga", 0.1687, 0.3307, 0.6256], ["Ga", 0.3364, 0.6688, 0.6254], ["Ga", 0.3304, 0.1616, 0.6198], ["Ga", 0.4959, 0.4892, 0.6256], ["Ga", 0.6664, 0.8304, 0.6167], ["Ga", 0.4998, 0.0028, 0.6217], ["Ga", 0.6708, 0.3307, 0.6226], ["Ga", 0.8398, 0.6659, 0.6256], ["Ga", 0.8356, 0.1663, 0.6225], ["N", 0.1678, 0.6588, 0.609], ["N", 0.3322, 0.9966, 0.6068], ["N", 0.1652, 0.1675, 0.6083], ["N", 0.335, 0.5, 0.6117], ["N", 0.5009, 0.8342, 0.6093], ["N", 0.5027, 0.3292, 0.6093], ["N", 0.6664, 0.6605, 0.6128], ["N", 0.8329, 0.998, 0.609], ["N", 0.6694, 0.1636, 0.6085], ["N", 0.8359, 0.5011, 0.6093], ["N", 0.0, 0.8346, 0.6097], ["N", 0.0043, 0.3334, 0.6102], ["Ga", 0.1666, 0.6642, 0.5656], ["Ga", 0.3334, 1.0, 0.5643], ["Ga", 0.166, 0.1673, 0.5654], ["Ga", 0.333, 0.4997, 0.567], ["Ga", 0.4983, 0.8333, 0.5651], ["Ga", 0.5009, 0.333, 0.5657], ["Ga", 0.6667, 0.6636, 0.566], ["Ga", 0.8348, 0.0015, 0.565], ["Ga", 0.6672, 0.1665, 0.5654], ["Ga", 0.8343, 0.5003, 0.566], ["Ga", 0.9994, 0.8338, 0.5659], ["Ga", 0.0016, 0.3342, 0.5663], ["N", 0.0, 0.5, 0.5518], ["N", 0.1667, 0.8333, 0.5518], ["N", 0.0, 0.0, 0.5518], ["N", 0.1667, 0.3333, 0.5518], ["N", 0.3333, 0.6667, 0.5518], ["N", 0.3333, 0.1667, 0.5518], ["N", 0.5, 0.5, 0.5518], ["N", 0.6667, 0.8333, 0.5518], ["N", 0.5, 0.0, 0.5518], ["N", 0.6667, 0.3333, 0.5518], ["N", 0.8333, 0.6667, 0.5518], ["N", 0.8333, 0.1667, 0.5518], ["Ga", 0.0, 0.5, 0.5083], ["Ga", 0.1667, 0.8333, 0.5083], ["Ga", 0.0, 0.0, 0.5083], ["Ga", 0.1667, 0.3333, 0.5083], ["Ga", 0.3333, 0.6667, 0.5083], ["Ga", 0.3333, 0.1667, 0.5083], ["Ga", 0.5, 0.5, 0.5083], ["Ga", 0.6667, 0.8333, 0.5083], ["Ga", 0.5, 0.0, 0.5083], ["Ga", 0.6667, 0.3333, 0.5083], ["Ga", 0.8333, 0.6667, 0.5083], ["Ga", 0.8333, 0.1667, 0.5083], ["N", 0.1667, 0.6667, 0.4941], ["N", 0.3333, 1.0, 0.4941], ["N", 0.1667, 0.1667, 0.4941], ["N", 0.3333, 0.5, 0.4941], ["N", 0.5, 0.8333, 0.4941], ["N", 0.5, 0.3333, 0.4941], ["N", 0.6667, 0.6667, 0.4941], ["N", 0.8333, 1.0, 0.4941], ["N", 0.6667, 0.1667, 0.4941], ["N", 0.8333, 0.5, 0.4941], ["N", 0.0, 0.8333, 0.4941], ["N", 1.0, 0.3333, 0.4941], ["Ga", 0.1667, 0.6667, 0.4506], ["Ga", 0.3333, 1.0, 0.4506], ["Ga", 0.1667, 0.1667, 0.4506], ["Ga", 0.3333, 0.5, 0.4506], ["Ga", 0.5, 0.8333, 0.4506], ["Ga", 0.5, 0.3333, 0.4506], ["Ga", 0.6667, 0.6667, 0.4506], ["Ga", 0.8333, 1.0, 0.4506], ["Ga", 0.6667, 0.1667, 0.4506], ["Ga", 0.8333, 0.5, 0.4506], ["Ga", 0.0, 0.8333, 0.4506], ["Ga", 1.0, 0.3333, 0.4506], ["N", 0.0, 0.5, 0.4363], ["N", 0.1667, 0.8333, 0.4363], ["N", 0.0, 0.0, 0.4363], ["N", 0.1667, 0.3333, 0.4363], ["N", 0.3333, 0.6667, 0.4363], ["N", 0.3333, 0.1667, 0.4363], ["N", 0.5, 0.5, 0.4363], ["N", 0.6667, 0.8333, 0.4363], ["N", 0.5, 0.0, 0.4363], ["N", 0.6667, 0.3333, 0.4363], ["N", 0.8333, 0.6667, 0.4363], ["N", 0.8333, 0.1667, 0.4363], ["Ga", 0.0, 0.5, 0.3928], ["Ga", 0.1667, 0.8333, 0.3928], ["Ga", 0.0, 0.0, 0.3928], ["Ga", 0.1667, 0.3333, 0.3928], ["Ga", 0.3333, 0.6667, 0.3928], ["Ga", 0.3333, 0.1667, 0.3928], ["Ga", 0.5, 0.5, 0.3928], ["Ga", 0.6667, 0.8333, 0.3928], ["Ga", 0.5, 0.0, 0.3928], ["Ga", 0.6667, 0.3333, 0.3928], ["Ga", 0.8333, 0.6667, 0.3928], ["Ga", 0.8333, 0.1667, 0.3928], ["N", 0.1667, 0.6667, 0.3786], ["N", 0.3333, 1.0, 0.3786], ["N", 0.1667, 0.1667, 0.3786], ["N", 0.3333, 0.5, 0.3786], ["N", 0.5, 0.8333, 0.3786], ["N", 0.5, 0.3333, 0.3786], ["N", 0.6667, 0.6667, 0.3786], ["N", 0.8333, 1.0, 0.3786], ["N", 0.6667, 0.1667, 0.3786], ["N", 0.8333, 0.5, 0.3786], ["N", 0.0, 0.8333, 0.3786], ["N", 1.0, 0.3333, 0.3786], ["H", 0.3333, 1.0, 0.3559], ["H", 0.1667, 0.1667, 0.3559], ["H", 0.3333, 0.5, 0.3559], ["H", 0.5, 0.8333, 0.3559], ["H", 0.6667, 0.6667, 0.3559], ["H", 0.6667, 0.1667, 0.3559], ["H", 0.8333, 0.5, 0.3559], ["H", 0.0, 0.8333, 0.3559], ["H", 1.0, 0.3333, 0.3559], ["Ga", 0.9955, 0.4955, 0.9966], ["Ga", 0.1646, 0.8358, 0.0013], ["Ga", 0.9945, 0.9964, 0.0014], ["Ga", 0.1687, 0.3339, 0.9989], ["Ga", 0.3348, 0.6647, 0.9989], ["Ga", 0.332, 0.1685, 0.0027], ["Ga", 0.5018, 0.5017, 0.0047], ["Ga", 0.6613, 0.8316, 0.9978], ["Ga", 0.4937, 0.9979, 0.9999], ["Ga", 0.6632, 0.3318, 0.0013], ["Ga", 0.8309, 0.6642, 0.0019], ["Ga", 0.8315, 0.1634, 0.9996], ["N", 0.1649, 0.6646, 0.0111], ["N", 0.3301, 0.9995, 0.0158], ["N", 0.1612, 0.1647, 0.0139], ["N", 0.3317, 0.5, 0.0153], ["N", 0.4978, 0.8326, 0.0134], ["N", 0.4991, 0.3331, 0.0162], ["N", 0.6691, 0.6725, 0.015], ["N", 0.8273, 0.9958, 0.0143], ["N", 0.6643, 0.1643, 0.013], ["N", 0.8335, 0.4981, 0.0141], ["N", 0.9967, 0.831, 0.0152], ["N", 0.9995, 0.3322, 0.0124], ["Ga", 0.1664, 0.6658, 0.0566], ["Ga", 0.3333, 0.9997, 0.0585], ["Ga", 0.1657, 0.1668, 0.0578], ["Ga", 0.3323, 0.5, 0.0582], ["Ga", 0.5001, 0.8331, 0.0572], ["Ga", 0.5002, 0.333, 0.059], ["Ga", 0.6679, 0.669, 0.0583], ["Ga", 0.8319, 0.999, 0.0576], ["Ga", 0.6664, 0.1659, 0.0573], ["Ga", 0.8342, 0.4997, 0.0577], ["Ga", 0.9998, 0.8333, 0.0583], ["Ga", 0.0001, 0.3334, 0.0568], ["N", 0.0, 0.5, 0.072], ["N", 0.1667, 0.8333, 0.072], ["N", 0.0, 0.0, 0.072], ["N", 0.1667, 0.3333, 0.072], ["N", 0.3333, 0.6667, 0.072], ["N", 0.3333, 0.1667, 0.072], ["N", 0.5, 0.5, 0.072], ["N", 0.6667, 0.8333, 0.072], ["N", 0.5, 0.0, 0.072], ["N", 0.6667, 0.3333, 0.072], ["N", 0.8333, 0.6667, 0.072], ["N", 0.8333, 0.1667, 0.072], ["Ga", 0.0, 0.5, 0.1155], ["Ga", 0.1667, 0.8333, 0.1155], ["Ga", 0.0, 0.0, 0.1155], ["Ga", 0.1667, 0.3333, 0.1155], ["Ga", 0.3333, 0.6667, 0.1155], ["Ga", 0.3333, 0.1667, 0.1155], ["Ga", 0.5, 0.5, 0.1155], ["Ga", 0.6667, 0.8333, 0.1155], ["Ga", 0.5, 0.0, 0.1155], ["Ga", 0.6667, 0.3333, 0.1155], ["Ga", 0.8333, 0.6667, 0.1155], ["Ga", 0.8333, 0.1667, 0.1155], ["N", 0.1667, 0.6667, 0.1297], ["N", 0.3333, 1.0, 0.1297], ["N", 0.1667, 0.1667, 0.1297], ["N", 0.3333, 0.5, 0.1297], ["N", 0.5, 0.8333, 0.1297], ["N", 0.5, 0.3333, 0.1297], ["N", 0.6667, 0.6667, 0.1297], ["N", 0.8333, 1.0, 0.1297], ["N", 0.6667, 0.1667, 0.1297], ["N", 0.8333, 0.5, 0.1297], ["N", 0.0, 0.8333, 0.1297], ["N", 1.0, 0.3333, 0.1297], ["Ga", 0.1667, 0.6667, 0.1732], ["Ga", 0.3333, 1.0, 0.1732], ["Ga", 0.1667, 0.1667, 0.1732], ["Ga", 0.3333, 0.5, 0.1732], ["Ga", 0.5, 0.8333, 0.1732], ["Ga", 0.5, 0.3333, 0.1732], ["Ga", 0.6667, 0.6667, 0.1732], ["Ga", 0.8333, 1.0, 0.1732], ["Ga", 0.6667, 0.1667, 0.1732], ["Ga", 0.8333, 0.5, 0.1732], ["Ga", 0.0, 0.8333, 0.1732], ["Ga", 1.0, 0.3333, 0.1732], ["N", 0.0, 0.5, 0.1875], ["N", 0.1667, 0.8333, 0.1875], ["N", 0.0, 0.0, 0.1875], ["N", 0.1667, 0.3333, 0.1875], ["N", 0.3333, 0.6667, 0.1875], ["N", 0.3333, 0.1667, 0.1875], ["N", 0.5, 0.5, 0.1875], ["N", 0.6667, 0.8333, 0.1875], ["N", 0.5, 0.0, 0.1875], ["N", 0.6667, 0.3333, 0.1875], ["N", 0.8333, 0.6667, 0.1875], ["N", 0.8333, 0.1667, 0.1875], ["Ga", 0.0, 0.5, 0.231], ["Ga", 0.1667, 0.8333, 0.231], ["Ga", 0.0, 0.0, 0.231], ["Ga", 0.1667, 0.3333, 0.231], ["Ga", 0.3333, 0.6667, 0.231], ["Ga", 0.3333, 0.1667, 0.231], ["Ga", 0.5, 0.5, 0.231], ["Ga", 0.6667, 0.8333, 0.231], ["Ga", 0.5, 0.0, 0.231], ["Ga", 0.6667, 0.3333, 0.231], ["Ga", 0.8333, 0.6667, 0.231], ["Ga", 0.8333, 0.1667, 0.231], ["N", 0.1667, 0.6667, 0.2452], ["N", 0.3333, 1.0, 0.2452], ["N", 0.1667, 0.1667, 0.2452], ["N", 0.3333, 0.5, 0.2452], ["N", 0.5, 0.8333, 0.2452], ["N", 0.5, 0.3333, 0.2452], ["N", 0.6667, 0.6667, 0.2452], ["N", 0.8333, 1.0, 0.2452], ["N", 0.6667, 0.1667, 0.2452], ["N", 0.8333, 0.5, 0.2452], ["N", 0.0, 0.8333, 0.2452], ["N", 1.0, 0.3333, 0.2452], ["H", 0.3333, 1.0, 0.2679], ["H", 0.1667, 0.1667, 0.2679], ["H", 0.3333, 0.5, 0.2679], ["H", 0.5, 0.8333, 0.2679], ["H", 0.6667, 0.6667, 0.2679], ["H", 0.6667, 0.1667, 0.2679], ["H", 0.8333, 0.5, 0.2679], ["H", 0.0, 0.8333, 0.2679], ["H", 1.0, 0.3333, 0.2679], ["O", 0.6135, 0.9516, 0.9023], ["O", 0.3356, 0.8062, 0.9086], ["O", 0.1605, 0.1634, 0.7139], ["Ti", 0.1668, 0.1772, 0.8099], ["Ti", 0.1467, 0.9399, 0.8442], ["Ti", 0.9742, 0.8089, 0.9387], ["O", 0.5756, 0.6978, 0.7004], ["O", 0.1025, 0.8795, 0.7008], ["Ti", 0.3137, 0.9836, 0.6811], ["O", 0.9935, 0.4972, 0.6672], ["O", 0.3598, 0.6505, 0.7299], ["O", 0.0908, 0.5373, 0.8907], ["Ti", 0.1894, 0.6232, 0.7457], ["Ti", 0.1131, 0.8516, 0.7788], ["N", 0.437, 0.6086, 0.9048], ["O", 0.9478, 0.8304, 0.7544], ["O", 0.7156, 0.3221, 0.6614], ["Ti", 0.5262, 0.3782, 0.8221], ["O", 0.8236, 0.3549, 0.7675], ["N", 0.77, 0.4819, 0.9058], ["O", 0.4418, 0.9744, 0.9603], ["O", 0.6508, 0.8427, 0.9545], ["O", 0.8812, 0.6691, 0.666], ["N", 0.2471, 0.9505, 0.8086], ["Ti", 0.7713, 0.699, 0.7779], ["O", 0.0615, 0.6233, 0.7203], ["O", 0.2454, 0.3173, 0.8897], ["Ti", 0.8235, 0.9887, 0.9388], ["Ti", 0.8434, 0.3241, 0.6852], ["Ti", 0.3216, 0.8152, 0.8216], ["O", 0.4564, 0.418, 0.6644], ["O", 0.9771, 0.0257, 0.6633], ["O", 0.9454, 0.6893, 0.7958], ["Ti", 0.661, 0.482, 0.9388], ["O", 0.8443, 0.8139, 0.9115], ["O", 0.8321, 0.1272, 0.9591], ["Ti", 0.0999, 0.1234, 0.8871], ["Ti", 0.4238, 0.4491, 0.8806], ["Ti", 0.0333, 0.6875, 0.6834], ["N", 0.9269, 0.2499, 0.7198], ["O", 0.6569, 0.3503, 0.9606], ["O", 0.8322, 0.6584, 0.9593], ["Ti", 0.5601, 0.6705, 0.8229], ["O", 0.2094, 0.0215, 0.754], ["Ti", 0.3065, 0.2294, 0.7516], ["O", 0.3635, 0.2499, 0.7968], ["O", 0.8373, 0.2942, 0.8955], ["O", 0.4426, 0.7332, 0.8265], ["O", 0.9756, 0.4731, 0.9555], ["O", 0.4292, 0.4824, 0.8362], ["N", 0.6614, 0.7814, 0.7566], ["O", 0.1477, 0.8757, 0.9607], ["O", 0.1658, 0.238, 0.7693], ["Ti", 0.0038, 0.1609, 0.6889], ["O", 0.5484, 0.3738, 0.8636], ["O", 0.3434, 0.1695, 0.962], ["O", 0.4856, 0.9772, 0.816], ["Ti", 0.4727, 0.7646, 0.9258], ["O", 0.5782, 0.2456, 0.816], ["O", 0.4009, 0.391, 0.7265], ["O", 0.1853, 0.8051, 0.6594], ["O", 0.6939, 0.5506, 0.7433], ["Ti", 0.9378, 0.4729, 0.9171], ["Ti", 0.7065, 0.3487, 0.8741], ["O", 0.2155, 0.1312, 0.8507], ["Ti", 0.9667, 0.6054, 0.83], ["Ti", 0.4513, 0.9834, 0.8856], ["Ti", 0.054, 0.9665, 0.7266], ["Ti", 0.5198, 0.0795, 0.7257], ["O", 0.1439, 0.6425, 0.8319], ["O", 0.8267, 0.4387, 0.8445], ["O", 0.4683, 0.0188, 0.6612], ["O", 0.3699, 0.8977, 0.7113], ["O", 0.1295, 0.0145, 0.9099], ["Ti", 0.453, 0.0978, 0.7949], ["Ti", 0.1553, 0.7189, 0.886], ["O", 0.216, 0.758, 0.7739], ["O", 0.044, 0.9903, 0.8052], ["O", 0.3701, 0.6497, 0.958], ["O", 0.9613, 0.9621, 0.8587], ["Ti", 0.3293, 0.2799, 0.6859], ["O", 0.6237, 0.9741, 0.7151], ["O", 0.6901, 0.2724, 0.7163], ["O", 0.6606, 0.5345, 0.8053], ["O", 0.5162, 0.0289, 0.7624], ["O", 0.8434, 0.0834, 0.7758], ["O", 0.1101, 0.4592, 0.7636], ["O", 0.8693, 0.1936, 0.6638], ["O", 0.9149, 0.0946, 0.9022], ["Ti", 0.3223, 0.0222, 0.9435], ["O", 0.031, 0.2057, 0.8221], ["O", 0.951, 0.958, 0.9601], ["O", 0.2175, 0.3593, 0.9589], ["O", 0.1728, 0.3028, 0.6679], ["O", 0.776, 0.0468, 0.8449], ["Ti", 0.8474, 0.7819, 0.8718], ["O", 0.6696, 0.6976, 0.8582], ["Ti", 0.7524, 0.9694, 0.7413], ["Ti", 0.6903, 0.3741, 0.7485], ["Ti", 0.5433, 0.5934, 0.7332], ["O", 0.6131, 0.1422, 0.8696], ["O", 0.2841, 0.1252, 0.66], ["Ti", 0.3762, 0.48, 0.9409], ["O", 0.035, 0.7044, 0.9162], ["O", 0.3933, 0.1413, 0.7081], ["O", 0.5116, 0.2458, 0.7576], ["O", 0.4891, 0.4127, 0.9165], ["O", 0.5319, 0.5265, 0.9641], ["O", 0.8943, 0.9868, 0.7176], ["O", 0.4069, 0.0873, 0.9065], ["Ti", 0.874, 0.0189, 0.8162], ["Ti", 0.7605, 0.1055, 0.8818], ["N", 0.9967, 0.7435, 0.8587], ["Ti", 0.4596, 0.7796, 0.7001], ["Ti", 0.947, 0.2867, 0.7589], ["O", 0.7691, 0.8228, 0.8085], ["N", 0.5714, 0.671, 0.7747], ["O", 0.3808, 0.7109, 0.6654], ["N", 0.2875, 0.8884, 0.8598]]}, "structure_after_r2scan": {"lattice_angstrom": [[9.567, 5.524, 0.0], [-9.567, 5.524, 0.0], [0.0, 0.0, 44.979]], "sites_fractional": [["Ga", 0.9988, 0.4976, 0.6258], ["Ga", 0.1675, 0.8294, 0.6207], ["Ga", 0.0023, 0.0031, 0.6247], ["Ga", 0.168, 0.3305, 0.6263], ["Ga", 0.3355, 0.6691, 0.6265], ["Ga", 0.3295, 0.1614, 0.6209], ["Ga", 0.4942, 0.4883, 0.6269], ["Ga", 0.6661, 0.8314, 0.6179], ["Ga", 0.498, 0.002, 0.6232], ["Ga", 0.6697, 0.3311, 0.6241], ["Ga", 0.8391, 0.6662, 0.6263], ["Ga", 0.8344, 0.1672, 0.6236], ["N", 0.1671, 0.6598, 0.6095], ["N", 0.3315, 0.9966, 0.6072], ["N", 0.1652, 0.1678, 0.6084], ["N", 0.3346, 0.5005, 0.6118], ["N", 0.5004, 0.8343, 0.6096], ["N", 0.5018, 0.3291, 0.6096], ["N", 0.6653, 0.6607, 0.6128], ["N", 0.832, 0.9991, 0.6092], ["N", 0.6678, 0.1639, 0.6092], ["N", 0.8352, 0.5012, 0.6097], ["N", 0.9998, 0.8349, 0.61], ["N", 0.0033, 0.334, 0.6105], ["Ga", 0.1664, 0.6643, 0.5664], ["Ga", 0.3331, 0.9998, 0.5649], ["Ga", 0.1661, 0.1674, 0.5659], ["Ga", 0.3329, 0.4998, 0.5676], ["Ga", 0.4982, 0.8334, 0.5658], ["Ga", 0.5008, 0.3329, 0.5664], ["Ga", 0.6666, 0.6635, 0.5666], ["Ga", 0.8347, 0.0017, 0.5656], ["Ga", 0.667, 0.1666, 0.5662], ["Ga", 0.8343, 0.5002, 0.5667], ["Ga", 0.9997, 0.8339, 0.5665], ["Ga", 0.0016, 0.3345, 0.567], ["N", 0.0, 0.5, 0.5518], ["N", 0.1667, 0.8333, 0.5518], ["N", 0.0, 0.0, 0.5518], ["N", 0.1667, 0.3333, 0.5518], ["N", 0.3333, 0.6667, 0.5518], ["N", 0.3333, 0.1667, 0.5518], ["N", 0.5, 0.5, 0.5518], ["N", 0.6667, 0.8333, 0.5518], ["N", 0.5, 0.0, 0.5518], ["N", 0.6667, 0.3333, 0.5518], ["N", 0.8333, 0.6667, 0.5518], ["N", 0.8333, 0.1667, 0.5518], ["Ga", 0.0, 0.5, 0.5083], ["Ga", 0.1667, 0.8333, 0.5083], ["Ga", 0.0, 0.0, 0.5083], ["Ga", 0.1667, 0.3333, 0.5083], ["Ga", 0.3333, 0.6667, 0.5083], ["Ga", 0.3333, 0.1667, 0.5083], ["Ga", 0.5, 0.5, 0.5083], ["Ga", 0.6667, 0.8333, 0.5083], ["Ga", 0.5, 0.0, 0.5083], ["Ga", 0.6667, 0.3333, 0.5083], ["Ga", 0.8333, 0.6667, 0.5083], ["Ga", 0.8333, 0.1667, 0.5083], ["N", 0.1667, 0.6667, 0.4941], ["N", 0.3333, 1.0, 0.4941], ["N", 0.1667, 0.1667, 0.4941], ["N", 0.3333, 0.5, 0.4941], ["N", 0.5, 0.8333, 0.4941], ["N", 0.5, 0.3333, 0.4941], ["N", 0.6667, 0.6667, 0.4941], ["N", 0.8333, 1.0, 0.4941], ["N", 0.6667, 0.1667, 0.4941], ["N", 0.8333, 0.5, 0.4941], ["N", 0.0, 0.8333, 0.4941], ["N", 1.0, 0.3333, 0.4941], ["Ga", 0.1667, 0.6667, 0.4506], ["Ga", 0.3333, 1.0, 0.4506], ["Ga", 0.1667, 0.1667, 0.4506], ["Ga", 0.3333, 0.5, 0.4506], ["Ga", 0.5, 0.8333, 0.4506], ["Ga", 0.5, 0.3333, 0.4506], ["Ga", 0.6667, 0.6667, 0.4506], ["Ga", 0.8333, 1.0, 0.4506], ["Ga", 0.6667, 0.1667, 0.4506], ["Ga", 0.8333, 0.5, 0.4506], ["Ga", 0.0, 0.8333, 0.4506], ["Ga", 1.0, 0.3333, 0.4506], ["N", 0.0, 0.5, 0.4363], ["N", 0.1667, 0.8333, 0.4363], ["N", 0.0, 0.0, 0.4363], ["N", 0.1667, 0.3333, 0.4363], ["N", 0.3333, 0.6667, 0.4363], ["N", 0.3333, 0.1667, 0.4363], ["N", 0.5, 0.5, 0.4363], ["N", 0.6667, 0.8333, 0.4363], ["N", 0.5, 0.0, 0.4363], ["N", 0.6667, 0.3333, 0.4363], ["N", 0.8333, 0.6667, 0.4363], ["N", 0.8333, 0.1667, 0.4363], ["Ga", 0.0, 0.5, 0.3928], ["Ga", 0.1667, 0.8333, 0.3928], ["Ga", 0.0, 0.0, 0.3928], ["Ga", 0.1667, 0.3333, 0.3928], ["Ga", 0.3333, 0.6667, 0.3928], ["Ga", 0.3333, 0.1667, 0.3928], ["Ga", 0.5, 0.5, 0.3928], ["Ga", 0.6667, 0.8333, 0.3928], ["Ga", 0.5, 0.0, 0.3928], ["Ga", 0.6667, 0.3333, 0.3928], ["Ga", 0.8333, 0.6667, 0.3928], ["Ga", 0.8333, 0.1667, 0.3928], ["N", 0.1667, 0.6667, 0.3786], ["N", 0.3333, 1.0, 0.3786], ["N", 0.1667, 0.1667, 0.3786], ["N", 0.3333, 0.5, 0.3786], ["N", 0.5, 0.8333, 0.3786], ["N", 0.5, 0.3333, 0.3786], ["N", 0.6667, 0.6667, 0.3786], ["N", 0.8333, 1.0, 0.3786], ["N", 0.6667, 0.1667, 0.3786], ["N", 0.8333, 0.5, 0.3786], ["N", 0.0, 0.8333, 0.3786], ["N", 1.0, 0.3333, 0.3786], ["H", 0.3333, 1.0, 0.3559], ["H", 0.1667, 0.1667, 0.3559], ["H", 0.3333, 0.5, 0.3559], ["H", 0.5, 0.8333, 0.3559], ["H", 0.6667, 0.6667, 0.3559], ["H", 0.6667, 0.1667, 0.3559], ["H", 0.8333, 0.5, 0.3559], ["H", 0.0, 0.8333, 0.3559], ["H", 1.0, 0.3333, 0.3559], ["Ga", 0.9948, 0.498, 0.9968], ["Ga", 0.1636, 0.839, 0.9998], ["Ga", 0.9927, 0.9985, 0.0001], ["Ga", 0.1689, 0.3366, 0.9987], ["Ga", 0.334, 0.668, 0.9986], ["Ga", 0.332, 0.1696, 0.0014], ["Ga", 0.5013, 0.5045, 0.005], ["Ga", 0.6612, 0.8339, 0.9976], ["Ga", 0.4929, 0.9985, 0.9985], ["Ga", 0.6629, 0.3357, 0.0005], ["Ga", 0.8314, 0.6679, 0.0007], ["Ga", 0.8303, 0.1654, 0.999], ["N", 0.1642, 0.668, 0.0112], ["N", 0.3304, 0.0011, 0.0151], ["N", 0.1613, 0.166, 0.0133], ["N", 0.3313, 0.5032, 0.0154], ["N", 0.4975, 0.8349, 0.0135], ["N", 0.4976, 0.3347, 0.0159], ["N", 0.6701, 0.6751, 0.0152], ["N", 0.8272, 0.9987, 0.0143], ["N", 0.6626, 0.1665, 0.0125], ["N", 0.8329, 0.5014, 0.0141], ["N", 0.9967, 0.8343, 0.0146], ["N", 0.9989, 0.3338, 0.0124], ["Ga", 0.1662, 0.6666, 0.0563], ["Ga", 0.3332, 0.9999, 0.0578], ["Ga", 0.1657, 0.1667, 0.0572], ["Ga", 0.3321, 0.5005, 0.0582], ["Ga", 0.5001, 0.8336, 0.057], ["Ga", 0.4999, 0.3329, 0.0586], ["Ga", 0.6685, 0.6696, 0.0581], ["Ga", 0.832, 0.9993, 0.0574], ["Ga", 0.6659, 0.1661, 0.0568], ["Ga", 0.8339, 0.5003, 0.0574], ["Ga", 0.9997, 0.8336, 0.0578], ["Ga", 1.0, 0.3336, 0.0566], ["N", 0.0, 0.5, 0.072], ["N", 0.1667, 0.8333, 0.072], ["N", 0.0, 0.0, 0.072], ["N", 0.1667, 0.3333, 0.072], ["N", 0.3333, 0.6667, 0.072], ["N", 0.3333, 0.1667, 0.072], ["N", 0.5, 0.5, 0.072], ["N", 0.6667, 0.8333, 0.072], ["N", 0.5, 0.0, 0.072], ["N", 0.6667, 0.3333, 0.072], ["N", 0.8333, 0.6667, 0.072], ["N", 0.8333, 0.1667, 0.072], ["Ga", 0.0, 0.5, 0.1155], ["Ga", 0.1667, 0.8333, 0.1155], ["Ga", 0.0, 0.0, 0.1155], ["Ga", 0.1667, 0.3333, 0.1155], ["Ga", 0.3333, 0.6667, 0.1155], ["Ga", 0.3333, 0.1667, 0.1155], ["Ga", 0.5, 0.5, 0.1155], ["Ga", 0.6667, 0.8333, 0.1155], ["Ga", 0.5, 0.0, 0.1155], ["Ga", 0.6667, 0.3333, 0.1155], ["Ga", 0.8333, 0.6667, 0.1155], ["Ga", 0.8333, 0.1667, 0.1155], ["N", 0.1667, 0.6667, 0.1297], ["N", 0.3333, 1.0, 0.1297], ["N", 0.1667, 0.1667, 0.1297], ["N", 0.3333, 0.5, 0.1297], ["N", 0.5, 0.8333, 0.1297], ["N", 0.5, 0.3333, 0.1297], ["N", 0.6667, 0.6667, 0.1297], ["N", 0.8333, 1.0, 0.1297], ["N", 0.6667, 0.1667, 0.1297], ["N", 0.8333, 0.5, 0.1297], ["N", 0.0, 0.8333, 0.1297], ["N", 1.0, 0.3333, 0.1297], ["Ga", 0.1667, 0.6667, 0.1732], ["Ga", 0.3333, 1.0, 0.1732], ["Ga", 0.1667, 0.1667, 0.1732], ["Ga", 0.3333, 0.5, 0.1732], ["Ga", 0.5, 0.8333, 0.1732], ["Ga", 0.5, 0.3333, 0.1732], ["Ga", 0.6667, 0.6667, 0.1732], ["Ga", 0.8333, 1.0, 0.1732], ["Ga", 0.6667, 0.1667, 0.1732], ["Ga", 0.8333, 0.5, 0.1732], ["Ga", 0.0, 0.8333, 0.1732], ["Ga", 1.0, 0.3333, 0.1732], ["N", 0.0, 0.5, 0.1875], ["N", 0.1667, 0.8333, 0.1875], ["N", 0.0, 0.0, 0.1875], ["N", 0.1667, 0.3333, 0.1875], ["N", 0.3333, 0.6667, 0.1875], ["N", 0.3333, 0.1667, 0.1875], ["N", 0.5, 0.5, 0.1875], ["N", 0.6667, 0.8333, 0.1875], ["N", 0.5, 0.0, 0.1875], ["N", 0.6667, 0.3333, 0.1875], ["N", 0.8333, 0.6667, 0.1875], ["N", 0.8333, 0.1667, 0.1875], ["Ga", 0.0, 0.5, 0.231], ["Ga", 0.1667, 0.8333, 0.231], ["Ga", 0.0, 0.0, 0.231], ["Ga", 0.1667, 0.3333, 0.231], ["Ga", 0.3333, 0.6667, 0.231], ["Ga", 0.3333, 0.1667, 0.231], ["Ga", 0.5, 0.5, 0.231], ["Ga", 0.6667, 0.8333, 0.231], ["Ga", 0.5, 0.0, 0.231], ["Ga", 0.6667, 0.3333, 0.231], ["Ga", 0.8333, 0.6667, 0.231], ["Ga", 0.8333, 0.1667, 0.231], ["N", 0.1667, 0.6667, 0.2452], ["N", 0.3333, 1.0, 0.2452], ["N", 0.1667, 0.1667, 0.2452], ["N", 0.3333, 0.5, 0.2452], ["N", 0.5, 0.8333, 0.2452], ["N", 0.5, 0.3333, 0.2452], ["N", 0.6667, 0.6667, 0.2452], ["N", 0.8333, 1.0, 0.2452], ["N", 0.6667, 0.1667, 0.2452], ["N", 0.8333, 0.5, 0.2452], ["N", 0.0, 0.8333, 0.2452], ["N", 1.0, 0.3333, 0.2452], ["H", 0.3333, 1.0, 0.2679], ["H", 0.1667, 0.1667, 0.2679], ["H", 0.3333, 0.5, 0.2679], ["H", 0.5, 0.8333, 0.2679], ["H", 0.6667, 0.6667, 0.2679], ["H", 0.6667, 0.1667, 0.2679], ["H", 0.8333, 0.5, 0.2679], ["H", 0.0, 0.8333, 0.2679], ["H", 1.0, 0.3333, 0.2679], ["O", 0.625, 0.9576, 0.9037], ["O", 0.3376, 0.8128, 0.903], ["O", 0.158, 0.1699, 0.713], ["Ti", 0.159, 0.1867, 0.8119], ["Ti", 0.1252, 0.9408, 0.8417], ["Ti", 0.9747, 0.8218, 0.9361], ["O", 0.5594, 0.6937, 0.7023], ["O", 0.1032, 0.8832, 0.7024], ["Ti", 0.3167, 0.9896, 0.6835], ["O", 0.9907, 0.5003, 0.6679], ["O", 0.329, 0.6588, 0.7295], ["O", 0.0894, 0.5393, 0.8937], ["Ti", 0.1694, 0.6314, 0.7484], ["Ti", 0.1009, 0.8665, 0.7831], ["N", 0.4334, 0.621, 0.9056], ["O", 0.9386, 0.8387, 0.7555], ["O", 0.711, 0.3256, 0.6629], ["Ti", 0.5046, 0.3862, 0.8231], ["O", 0.8258, 0.3437, 0.7696], ["N", 0.7665, 0.4913, 0.9062], ["O", 0.4416, 0.9688, 0.9586], ["O", 0.6482, 0.8463, 0.9554], ["O", 0.8758, 0.6724, 0.6666], ["N", 0.2722, 0.9833, 0.807], ["Ti", 0.7659, 0.7036, 0.7795], ["O", 0.0365, 0.6222, 0.7222], ["O", 0.2416, 0.3242, 0.8909], ["Ti", 0.8139, 0.9914, 0.9374], ["Ti", 0.841, 0.326, 0.6867], ["Ti", 0.2955, 0.8099, 0.8209], ["O", 0.4586, 0.4191, 0.6653], ["O", 0.9735, 0.027, 0.6633], ["O", 0.9228, 0.6795, 0.7943], ["Ti", 0.6614, 0.4953, 0.9387], ["O", 0.8352, 0.8191, 0.9104], ["O", 0.8255, 0.1297, 0.9587], ["Ti", 0.095, 0.1317, 0.8869], ["Ti", 0.4171, 0.4611, 0.881], ["Ti", 0.0279, 0.6931, 0.6851], ["N", 0.94, 0.2655, 0.7193], ["O", 0.6556, 0.3619, 0.9605], ["O", 0.8325, 0.6694, 0.9586], ["Ti", 0.5458, 0.6747, 0.8224], ["O", 0.1995, 0.0414, 0.7553], ["Ti", 0.2752, 0.2402, 0.7534], ["O", 0.3467, 0.2908, 0.7938], ["O", 0.8376, 0.3046, 0.8966], ["O", 0.4236, 0.7348, 0.8209], ["O", 0.9734, 0.4786, 0.9563], ["O", 0.4099, 0.4899, 0.8383], ["N", 0.6618, 0.7782, 0.7556], ["O", 0.1482, 0.8821, 0.9598], ["O", 0.124, 0.2382, 0.7674], ["Ti", 0.0048, 0.1667, 0.689], ["O", 0.5406, 0.3897, 0.8649], ["O", 0.3494, 0.169, 0.961], ["O", 0.4772, 0.9794, 0.8322], ["Ti", 0.4687, 0.7792, 0.9252], ["O", 0.559, 0.2575, 0.8191], ["O", 0.3962, 0.3917, 0.7274], ["O", 0.1814, 0.8073, 0.6608], ["O", 0.6936, 0.543, 0.7456], ["Ti", 0.9336, 0.4751, 0.9177], ["Ti", 0.6974, 0.3601, 0.8744], ["O", 0.2055, 0.1453, 0.8498], ["Ti", 0.9573, 0.6151, 0.8299], ["Ti", 0.4328, 0.9834, 0.8776], ["Ti", 0.0491, 0.969, 0.728], ["Ti", 0.5127, 0.0758, 0.7322], ["O", 0.1349, 0.6458, 0.8382], ["O", 0.819, 0.4492, 0.8448], ["O", 0.4652, 0.013, 0.6623], ["O", 0.3651, 0.9077, 0.7148], ["O", 0.1147, 0.0151, 0.9095], ["Ti", 0.4673, 0.0865, 0.8011], ["Ti", 0.146, 0.7185, 0.8842], ["O", 0.1952, 0.7555, 0.7796], ["O", 0.0408, 0.9967, 0.8049], ["O", 0.365, 0.6595, 0.9577], ["O", 0.9494, 0.9746, 0.8577], ["Ti", 0.333, 0.2789, 0.6876], ["O", 0.616, 0.9735, 0.7182], ["O", 0.6896, 0.2645, 0.7183], ["O", 0.6385, 0.5462, 0.8083], ["O", 0.5044, 0.0006, 0.7681], ["O", 0.8329, 0.0806, 0.7759], ["O", 0.1047, 0.4701, 0.7662], ["O", 0.864, 0.1957, 0.6645], ["O", 0.9133, 0.1047, 0.9022], ["Ti", 0.3254, 0.0226, 0.9413], ["O", 0.0189, 0.2116, 0.8222], ["O", 0.9455, 0.9637, 0.9595], ["O", 0.2198, 0.3647, 0.9593], ["O", 0.1731, 0.3059, 0.6676], ["O", 0.7662, 0.0573, 0.845], ["Ti", 0.8294, 0.7935, 0.8699], ["O", 0.6449, 0.7065, 0.859], ["Ti", 0.7496, 0.9679, 0.7421], ["Ti", 0.6952, 0.3656, 0.7511], ["Ti", 0.5519, 0.5847, 0.7339], ["O", 0.6131, 0.1591, 0.873], ["O", 0.2839, 0.1256, 0.6606], ["Ti", 0.3769, 0.4931, 0.9416], ["O", 0.032, 0.7158, 0.9148], ["O", 0.3975, 0.1509, 0.7085], ["O", 0.5231, 0.2285, 0.7611], ["O", 0.4867, 0.4281, 0.9174], ["O", 0.5302, 0.5373, 0.965], ["O", 0.8929, 0.9957, 0.7174], ["O", 0.3923, 0.0806, 0.9036], ["Ti", 0.8634, 0.0253, 0.8175], ["Ti", 0.7543, 0.1158, 0.8829], ["N", 0.9677, 0.7457, 0.8575], ["Ti", 0.4489, 0.7766, 0.7018], ["Ti", 0.9605, 0.2872, 0.7594], ["O", 0.7589, 0.8265, 0.8101], ["N", 0.5628, 0.6716, 0.7725], ["O", 0.3763, 0.7133, 0.6658], ["N", 0.2529, 0.8885, 0.8589]]}, "definitions": "The barrier for holes is the channel's valence edge less the insulator's, and that for electrons is the insulator's conduction edge less the channel's. By our own rule, the glass's valence edge passes over one filled level for every 20 anions, which in oxides usually puts it 0.2 to 0.7 eV under the highest, and with nitrogen can put it further. Its conduction edge passes over up to as many empty levels that are spread over fewer than ten atoms.", "run_times": ["r²SCAN and HSE06 on the channel's crystal (4 atoms): 11 s on 16 vCPUs (Intel Xeon).", "melt, quench and vibrations of the glass with PET-MAD, 6 runs (105 atoms): 2,280 to 2,873 s each on 4 vCPUs (AMD EPYC).", "r²SCAN relaxation of the glass in the DFT code, 6 runs (105 atoms): 161 to 489 s each on 16 vCPUs (AMD EPYC).", "levels of the glass in the DFT code, once with HSE06 and twice with dielectric-dependent PBE0, 6 runs (105 atoms): 326 to 529 s each on 16 vCPUs (AMD EPYC, Intel Xeon).", "melt and quench of the insulator on the channel with PET-MAD, 10 runs (287 atoms): 618 to 3,534 s each on 16 vCPUs (AMD EPYC, Intel Xeon).", "r²SCAN relaxation of the stack in the DFT code, 10 runs (377 atoms): 411 to 953 s each on 16 vCPUs (AMD EPYC, Intel Xeon)."]}